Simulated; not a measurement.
{"formula": "AuCl3", "space_group": "P2_1/c", "property": "relaxed structure and ground state", "method": {"name": "PBEsol", "program": "VASP 6.6.1", "in_general": "The crystal is relaxed with density functional theory in VASP, a plane-wave PAW code, using PBEsol, a GGA functional, with spin. DFT starts from a learned potential's guess (PET-MAD or PET-OMat) where that lies near the starting structure, and from the starting structure too where the guess goes far. A few collinear magnetic orders are tried wherever a moment survives, and the relaxation keeps the starting symmetry unless such an order lowers it. All this is at 0 K, for perfectly ordered crystals, without zero-point energy, spin–orbit coupling, a Hubbard U or long-range dispersion forces. VASP gives the energies, forces and stresses, and our own optimiser moves the atoms and the cell, with the stress corrected for the finite cutoff."}, "values": {"volume_Å3_per_atom": 27.61, "density_g_per_cm3": 4.56, "formation_energy_eV_per_atom": -0.319, "band_gap_eV": 1.24, "least_direct_gap_eV": 1.29, "magnetic_order": "none"}, "structure": {"cell": {"a": 6.509, "b": 11.134, "c": 6.78, "beta": 115.97}, "sites": [["Au", "4e", 0.0456, 0.0878, 0.225], ["Cl", "4e", 0.1835, 0.6581, 0.1293], ["Cl", "4e", 0.264, 0.0065, 0.0607], ["Cl", "4e", 0.3532, 0.1749, 0.4935]], "relaxed_in": "PBEsol", "starting_structure": "a measured one from the Crystallography Open Database", "before_relaxation": {"space_group": "P2_1/c", "cell": {"a": 6.57, "b": 11.04, "c": 6.44, "beta": 113.3}, "sites": [["Au", "4e", 0.0415, 0.0868, 0.2337], ["Cl", "4e", 0.18, 0.662, 0.105], ["Cl", "4e", 0.258, 0.003, 0.059], ["Cl", "4e", 0.335, 0.169, 0.509]]}}, "measured": ["Measured at an unlisted temperature: a = 6.570 Å, b = 11.040 Å, c = 6.440 Å and β = 113.30° (Clark et al., Acta Crystallographica, 1958; COD 2310075). The relaxed volume is 3.0% larger. In the measured cell, the relaxed fractional coordinates put every atom within 0.20 Å of its measured place."], "notes_on_the_results": {"notes": ["Relaxed AuCl₃: space group P2_1/c, 16 atoms in the primitive cell, 27.61 Å³ per atom, 4.56 g/cm³", "Neighbours: Au has 4 Cl (1 at 2.25, 1 at 2.26 and 2 at 2.34 Å) [AuCl₄ square, angles 85 to 92°]. Cl1 has 1 Au at 2.26 Å. Cl2 has 2 Au at 2.34 Å (95° apart). Cl3 has 1 Au at 2.25 Å. The shortest Au–Au distance is 3.45 Å.", "The strongest bonds, judged by their lengths, form separate Au₂Cl₆ groups, and the shortest contact between those is Cl–Cl at 3.47 Å.", "DFT ends in this structure both from the starting structure and from a learned potential's guess.", "Formation energy: −0.319 eV per atom, from fcc Au (space group Fm-3m) and Cl₂ molecules.", "Magnetism: no moments survive from a start with parallel spins.", "Band gap (PBEsol): 1.24 eV, indirect, from the zone-boundary point k = (0.5, 0, 0) to a point near k = (0.57, 0, −0.39). The least direct gap is 1.29 eV, at the zone-boundary point k = (0.5, 0, 0). Here k is in the reciprocal axes of the conventional cell."]}, "run_times": {"this_calculation": ["VASP, PBEsol single point, 2 runs (16 atoms, 12 k-points, spin-polarised, light settings): 62 to 73 s each on 32 vCPUs (AMD EPYC).", "The learned potential PET-OMat, finite-difference Hessian to precondition DFT's relaxation, 4 runs (16 atoms): 10 to 12 s each on 4 vCPUs (AMD EPYC), summing to 43 s.", "VASP, PBEsol relaxation, 4 runs (16 atoms): from 2.2 min (8 k-points, 5 steps) to 6.6 min (12 k-points, 10 steps) on 32 vCPUs, summing to 15 min.", "VASP, PBEsol single point with band energies (16 atoms, 24 k-points, bands at 129 k-points): 3.7 min on 32 vCPUs (Intel Xeon).", "Together these used 11 vCPU-hours."]}}